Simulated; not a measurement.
{"formula": "Ce6PaS12", "space_group": "R-3", "property": "Bader charges", "method": {"name": "r²SCAN+rVV10, with Bader's analysis of the density", "program": "our DFT code", "known_error": "In our tests on over 100 crystals, our DFT code's and VASP's mean charges of an element differed by 0.01 e in the median, and by about 0.3 e at most, in perchlorates, where our DFT code's match a calculation with all the electrons."}, "notes": ["Sites are numbered by element in the order of the structure's list, and are given only where an element's atoms differ by 0.05 e or more.", "A Bader charge is not an oxidation state: in a salt it's usually smaller, and in an alloy it also counts how the atoms share the space.", "Our own script averages the atoms' charges, and gives any maximum of the density on a bond between two like atoms of a non-metal or metalloid to those atoms.", "Electrons between the atoms, as in an electride, count as an atom's unless the density has a maximum there.", "The values leave out spin–orbit coupling.", "The remaining notes are on the crystal's structure and ground state.", "Few compounds of Pa have been made, so a missing competing phase is likelier than usual.", "r²SCAN leaves the 4f electron of trivalent Ce at the Fermi level, which can make an insulator a metal. A partly filled 4f shell has several states in r²SCAN, and a calculation can end in one that is up to 0.1 eV per atom above the lowest.", "r²SCAN+rVV10 can give a metal moments that are too large, or that the real one lacks, and can choose the wrong order."], "caution": "The crystal's structure or ground state is in some doubt; see the notes after the results.", "values": {"mean_charges_e": {"Ce": 1.94, "Pa": 2.36, "S": -1.17}, "charges_of_unlike_sites_e": {"S1": -1.2, "S2": -1.14}, "mean_basin_volumes_Å3": {"Ce": 20.1, "Pa": 18.7, "S": 30.1}}, "structure": {"cell": {"a": 12.263, "c": 11.536}, "sites": [["Ce", "18f", 0.0468, 0.2652, 0.642], ["Pa", "3a", 0, 0, 0], ["S", "18f", 0.0334, 0.2192, 0.3964], ["S", "18f", 0.0484, 0.2039, 0.8844]], "relaxed_in": "r²SCAN+rVV10", "starting_structure": "a calculated one from the Alexandria database"}, "ground_state": {"method": "r²SCAN+rVV10", "program": "our DFT code", "energy_above_hull_meV_per_atom": 20, "magnetic_order": "ferromagnetic", "kind_of_order_is_decided_in_this_method": false}, "notes_on_the_results": {"notes": ["The remaining notes are on the crystal's structure and ground state.", "The magnetic order is undecided, since the lowest states are too close to rank with confidence.", "The ground state's Fermi level lies less than 0.1 eV below a gap of about 0.7 eV, with 1 hole between them for every 19 atoms."]}, "run_times": {"this_property": ["Our DFT code, r²SCAN+rVV10 single point with Bader charges (19 atoms, 176 k-points, spin-polarised): 8.5 min on 16 vCPUs (AMD EPYC)."]}}